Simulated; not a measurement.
{"reaction": "W(tBu)F5 → WF5 + tBu", "what": "Loss of tBu from (tert-butyl)pentafluorotungsten as a radical, in the gas", "ligands": {"tBu": "tert-butyl"}, "about": "Each species is calculated as one uncharged molecule in vacuum, in its lowest form found, whatever its form in a real solid, liquid or vapour. Molecules are chosen to fill series, and some have never been made.", "series": ["Loss of X from WF5X as a radical, in the gas"], "method": {"program": "The DFT code, in Gaussian basis sets, with all electrons and scalar relativity (X2C).", "structures": "Shapes, conformers and spins were searched with the learned potential OrbMol-v2. The lowest few of each spin were then relaxed in PBE0-D3(BJ), which also gave the harmonic vibrations. That used x2c-TZVPPall on C and H, and the energies' basis on other atoms.", "energies": "Single points on those structures, each with a search for lower electronic states, in x2c-TZVPPall (quadruple zeta from K on) with added diffuse functions, and with no counterpoise correction. Open shells are unrestricted, and so is a singlet where that lowers it. Each species has the spin that is lowest in ωB97M-V, which is the main method. ωB97M(2) is a double hybrid. Its second-order term can fail badly for a partly filled d shell, above all in the first row.", "CCSD(T)": "On restricted Hartree–Fock orbitals, in x2c-TZVPPall, plus MP2's change on going to x2c-QZVPPall with added diffuse functions. Hf to Hg instead have cc-pwCVTZ-PP and cc-pwCVQZ-PP, with core potentials. The valence is correlated, with any shells just under it, and the rest is frozen. It isn't extrapolated to a complete basis.", "thermal_terms": "An ideal gas at 1 bar, of rigid rotors with PBE0-D3(BJ)'s unscaled harmonic vibrations. The entropy of modes under about 100 cm⁻¹ is damped by Grimme's formula. Only one conformer counts, so entropies and free energies of floppy molecules are rough. All the methods share these terms, and the spin–orbit shift.", "charges_and_bond_orders": "Intrinsic charges and spin populations come from the DFT code's own form of intrinsic atomic orbitals, and bond orders are Wiberg–Mayer indices in similar orbitals.", "spin_orbit_coupling": "Its shift is that of self-consistent two-component PBE0, in a triple-zeta basis with spin–orbit core potentials on heavy atoms. A light degenerate radical has its first-order lowering instead, and a free F, Cl or Br atom has its hydride's shift plus that lowering (an atom's from the DFT code's built-in PBE atom)."}, "check_against_measurements": "On 30 measured transition metals' bond enthalpies (nearly all to F, Cl or methyl, and none of them to Zr or Hf), ωB97M-V is off by a mean of 18 kJ/mol (4.8%), and passes the marks that were set beforehand. Its changes between like molecules are 23% off, and 47 of the 49 clear ones have the right sign. The other methods' mean errors are PBE0-D3(BJ) 3.7%, r²SCAN-D4 6.2%, ωB97M(2) 5.3%, CCSD(T) 3.8% on 25. CCSD(T)'s leaves out 1 case with a free Cu atom or opposed spins, withheld by a rule made after this check showed that such values can be far off.", "check_of_the_search": "Of 139 random reactions that were searched again, with 2.5 times the effort and other random starts, 0 of 263 species and 2 of 32 saddles came out over 4 kJ/mol lower. The largest fall in a barrier was 41 kJ/mol (13%). The reaction enthalpies moved by a mean of 0.1 kJ/mol (0.04%). That leaves out 1 whose repeat hadn't ended.", "products_less_reactants": {"enthalpy_at_298_K_kJ_per_mol": {"ωB97M-V": 162.2, "PBE0-D3(BJ)": 160.4, "r²SCAN-D4": 178.5, "ωB97M(2)": 183.6, "CCSD(T)": 181.0}, "agreement": "The 5 values agree on its sign. They span 23 kJ/mol, or 14% of ωB97M-V's.", "its_parts_kJ_per_mol": {"ωB97M-V electronic energy": 180.7, "spin–orbit shift": -5.9, "PBE0-D3(BJ) zero-point energy": -17.9, "heating to 298 K": 5.3}, "PBE0-D3(BJ)_entropy_at_298_K_J_per_mol_K": 220, "ωB97M-V_Gibbs_energy_at_1_bar_kJ_per_mol": {"298 K": 97, "500 K": 53, "700 K": 10}, "D3(BJ)_dispersion's_part_of_PBE0's_value_kJ_per_mol": 20.9}, "the_broken_bond_in_PBE0-D3(BJ)": {"ligand": "tBu", "distances_Å": {"W–C": 2.162}, "bond_order": 0.8, "relaxed_force_constant_N_per_m": 229, "ligand's_intrinsic_charge_e": -0.08, "ligand's_Bader_charge_e": -0.1, "electronic_energy_to_part_the_unrelaxed_fragments_kJ_per_mol": 279, "their_relaxation_afterwards_kJ_per_mol": {"the rest": -65, "the ligand": -34}}, "repeat_with_ωB97M-V's_structures": {"reaction": {"enthalpy_at_298_K_kJ_per_mol": {"ωB97M-V": 162.3, "PBE0-D3(BJ)": 160.1, "r²SCAN-D4": 178.3, "ωB97M(2)": 183.8}, "change_from_the_first_kJ_per_mol": {"ωB97M-V electronic energy": 0.2, "zero-point energy": 0.2}}}, "ceilings_on_the_rate": {"method": "A rough ceiling, as no path was searched: the equilibrium constant, times the rate at which the two products would rejoin if every collision of hard spheres 5 Å across did so, and at most kT/h. A barrier to rejoining, a change of spin or the need to line up makes the real rate lower, perhaps by powers of ten. It's the forward rate alone, in the high-pressure limit, so a small molecule at a reactor's pressure can be far slower, and a surface far faster. The rates aren't checked against measurements, and an error of 10 kJ/mol changes one 8-fold at 300 °C. The methods share their entropies, whose error can be tenfold too, and isn't in the spread.", "200 °C": {"log10_of_the_rate_per_s": {"ωB97M-V": 3.3, "PBE0-D3(BJ)": 3.5, "r²SCAN-D4": 1.5, "ωB97M(2)": 0.9, "CCSD(T)": 1.2}, "spread_across_methods_in_powers_of_ten": 2.6, "in_ωB97M-V": {"set_by": "the products' parting", "ΔH_kJ_per_mol": 161, "log10_of_the_prefactor_of_exp(−ΔH/RT)_per_s": 21.0}}, "300 °C": {"log10_of_the_rate_per_s": {"ωB97M-V": 6.3, "PBE0-D3(BJ)": 6.5, "r²SCAN-D4": 4.9, "ωB97M(2)": 4.4, "CCSD(T)": 4.6}, "spread_across_methods_in_powers_of_ten": 2.1, "in_ωB97M-V": {"set_by": "the products' parting", "ΔH_kJ_per_mol": 160, "log10_of_the_prefactor_of_exp(−ΔH/RT)_per_s": 20.9}}, "400 °C": {"log10_of_the_rate_per_s": {"ωB97M-V": 8.5, "PBE0-D3(BJ)": 8.6, "r²SCAN-D4": 7.2, "ωB97M(2)": 6.8, "CCSD(T)": 7.0}, "spread_across_methods_in_powers_of_ten": 1.8, "in_ωB97M-V": {"set_by": "the products' parting", "ΔH_kJ_per_mol": 158, "log10_of_the_prefactor_of_exp(−ΔH/RT)_per_s": 20.7}}}, "species": [{"species": "W(tBu)F5", "name": "(tert-butyl)pentafluorotungsten", "formula": "C4H9F5W", "spin": "singlet", "starts_relaxed": {"by the learned potential": 24, "by DFT, until clearly higher": 2}, "in_PBE0-D3(BJ)": {"bonds_to_the_centre": [{"ligand": "tBu", "count": 1, "distances_Å": {"W–C": 2.162}, "bond_order": 0.8, "relaxed_force_constant_N_per_m": 229, "ligand's_intrinsic_charge_e": -0.08}, {"ligand": "F", "count": 5, "distances_Å": {"W–F": 1.85}, "bond_order": 0.79, "relaxed_force_constant_N_per_m": 421, "ligand's_intrinsic_charge_e": -0.44}], "angles_degrees": {"C–W–F": [79, 82, 89, 113, 143], "F–W–F": [79, 80, 82, 84, 96, 117, 119, 154, 158]}, "centre's_charge_e": {"intrinsic": 2.29, "Bader": 3.19}, "dipole_moment_D": 3.16, "highest_filled_level_eV": -8.34, "orbital_gap_eV": 4.65, "zero_point_energy_kJ_per_mol": 351.8, "entropy_at_298_K_J_per_mol_K": 466, "strongest_harmonic_infrared_bands_[cm⁻¹,km/mol]": [[636, 67], [682, 213], [697, 186], [726, 78], [3042, 55]], "atoms_Å": "W 0.000 0.000 0.000; C 2.617 -1.090 -0.495; C 1.205 -1.688 -0.609; C 0.920 -2.071 -2.058; C 1.039 -2.908 0.277; H 2.898 -0.868 0.533; H 2.750 -0.192 -1.104; H 3.318 -1.836 -0.883; H 1.095 -1.251 -2.753; H -0.104 -2.421 -2.185; H 1.591 -2.893 -2.328; H 1.687 -3.708 -0.097; H 1.310 -2.712 1.312; H 0.013 -3.280 0.246; F 0.741 -0.515 1.615; F -1.410 0.507 1.088; F -1.359 -1.074 -0.670; F 0.078 0.634 -1.728; F 1.001 1.536 0.268"}}, {"species": "WF5", "name": "tungsten pentafluoride", "formula": "F5W", "spin": "doublet", "⟨S²⟩_in_ωB97M-V": 0.752, "starts_relaxed": {"by the learned potential": 16, "by DFT, until clearly higher": 5}, "in_PBE0-D3(BJ)": {"bonds_to_the_centre": [{"ligand": "F", "count": 2, "distances_Å": {"W–F": 1.826}, "bond_order": 0.88, "relaxed_force_constant_N_per_m": 272, "ligand's_intrinsic_charge_e": -0.42}, {"ligand": "F", "count": 2, "distances_Å": {"W–F": 1.882}, "bond_order": 0.73, "relaxed_force_constant_N_per_m": 450, "ligand's_intrinsic_charge_e": -0.5}, {"ligand": "F", "count": 1, "distances_Å": {"W–F": 1.805}, "bond_order": 0.89, "relaxed_force_constant_N_per_m": 545, "ligand's_intrinsic_charge_e": -0.4}], "angles_degrees": {"F–W–F": [90, 109, 125, 126, 179]}, "centre's_charge_e": {"intrinsic": 2.25, "Bader": 3.08}, "centre's_intrinsic_spin_population": 0.84, "dipole_moment_D": 0.73, "highest_filled_level_eV": -6.92, "orbital_gap_eV": 3.11, "zero_point_energy_kJ_per_mol": 27.9, "entropy_at_298_K_J_per_mol_K": 373, "strongest_harmonic_infrared_bands_[cm⁻¹,km/mol]": [[194, 22], [647, 177], [663, 285], [748, 157], [760, 21]], "atoms_Å": "W 0.000 0.000 0.000; F -0.777 -0.632 -1.526; F -0.736 -1.440 0.963; F 1.660 -0.736 0.181; F 0.746 1.425 -0.978; F -0.762 1.170 1.144"}}, {"species": "tBu", "name": "tert-butyl radical", "formula": "C4H9", "smiles": "C[C](C)C", "spin": "doublet", "⟨S²⟩_in_ωB97M-V": 0.754}], "run_times": ["search over shapes, conformers and spins, with the learned potential OrbMol-v2, 3 runs (6 to 19 atoms): 9 to 106 s each on 4 vCPUs (AMD EPYC).", "PBE0-D3(BJ) relaxations and vibrations, in the DFT code (19 atoms): 760 s on 8 vCPUs (AMD EPYC).", "single points in four functionals, with PBE0's charges and bond orders, in the DFT code, 2 runs (19 atoms): 249 to 401 s each on 8 vCPUs (AMD EPYC, Intel Xeon).", "PBE0-D3(BJ) relaxations and vibrations, in the DFT code, 2 runs (6 to 13 atoms): 42 to 1,628 s each on 4 vCPUs (AMD EPYC).", "single points in four functionals, with PBE0's charges and bond orders, in the DFT code, 4 runs (6 to 13 atoms): 39 to 302 s each on 4 vCPUs (AMD EPYC, Intel Xeon).", "PBE0 single points without and with spin–orbit coupling, in the DFT code (19 atoms): 32 s on 8 vCPUs (AMD EPYC).", "CCSD(T) in a triple-zeta basis, and MP2 in a quadruple-zeta one, in the DFT code (19 atoms): 31 s on one H200.", "PBE0 single points without and with spin–orbit coupling, in the DFT code, 2 runs (6 to 13 atoms): 26 to 35 s each on 4 vCPUs (AMD EPYC).", "CCSD(T) in a triple-zeta basis, and MP2 in a quadruple-zeta one, in the DFT code (6 atoms): 285 s on 16 vCPUs (AMD EPYC).", "CCSD(T) in a triple-zeta basis, and MP2 in a quadruple-zeta one, in the DFT code (13 atoms): 83 s on 8 vCPUs (AMD EPYC).", "PBE0-D3(BJ) single points of the two unrelaxed fragments, in the DFT code (6 atoms): 16 s on 8 vCPUs (AMD EPYC).", "ωB97M-V relaxation and vibrations, in the DFT code (19 atoms): 301 s on 16 vCPUs (AMD EPYC).", "ωB97M-V relaxation and vibrations, in the DFT code, 2 runs (6 to 13 atoms): 76 to 498 s each on 8 vCPUs (AMD EPYC)."]}